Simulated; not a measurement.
{"material": "amorphous SiO₂/largely crystalline HfO₂ with an oxide layer of 75% Rb and 25% Mg", "family": "dipole layers between amorphous silica and largely crystalline hafnia", "design": {"dopant": "Rb", "codopant": "Mg", "share": 25}, "added_cations_1e14_per_cm2": {"Mg": 1.81, "Rb": 5.44}, "method": "Learned potentials made this structure. NEP89 quenched the two films, and PET-MAD relaxed them, and then, with every mass set to 25 u, melted the middle of the stack at 5000 K, held it at 3200 K for 4.5 ps, cooled it to 1400 K in 9 ps and then to 100 K, and relaxed it. r²SCAN at 500 eV (PAW, Γ point, dipole correction) then relaxed it for up to 12 steps, towards 0.12 eV/Å. Atoms tagged 0 stayed where the potentials put them, and those tagged 2 moved as one body. The undoped stacks' and crystalline oxides' values were calculated beforehand in the DFT code, with the same PAW files. A threshold shift is the vacuum step of a blank, which is the same stack with a layer of HfO₂, less this stack's.", "check_against_measurements": "This method missed its check: for six elements, differences between mean shifts were 0.32 V off, where 0.25 was allowed and predicting no change gives 0.44. That supports a large change's direction, and not its size. The other quantities are unchecked. No measured shift was compared for Rb.", "limits": "There is no silicon channel, gate metal or fixed charge, and the layer was put at the interface by hand. The potentials have no explicit long-range electrostatics. PET-MAD's energies favour large dipoles more than r²SCAN's do, so it probably exaggerates differences between layers. The slab's free faces can set its gap. The melt's height is fixed by an assumed volume for each oxide, which the added thickness mostly repeats.", "note": "This is one small glass. Its step scatters from glass to glass by 0.6 to 1.2 V, depending on the layer, so only the mean of many is a prediction. A state's shares are as the DFT code divides it among the atoms, and another division would give other shares.", "zero_of_the_shifts": "The blank only adds HfO₂ to HfO₂, which should shift nothing, yet its vacuum step lies 0.26 ± 0.05 V from that of the stack with no layer, for an unknown cause. So the zero of these shifts is unsure by about that much, and those from the blank were mostly more negative than the measured ones.", "threshold_shift_of_all_cells_V": {"mean": -1.719, "standard_error": 0.12, "cells": 122, "mean_from_the_stack_with_no_layer": -1.463}, "r2SCAN": {"vacuum_step_hafnia_less_silica_eV": 1.594, "slab_gap_eV": 2.729, "highest_filled_state_shares": {"O": 0.96, "Si": 0.0, "Hf": 0.04, "Mg": 0.0, "Rb": 0.0}, "lowest_empty_state_shares": {"O": 0.64, "Si": 0.33, "Hf": 0.0, "Mg": 0.0, "Rb": 0.02}, "threshold_shift_V": -3.011, "largest_force_left_eV_per_angstrom": 0.114, "dopants": {"Mg": {"effective_coordination_number": 3.85, "oxygen_bond_angstrom": 1.93, "share_of_its_oxygens_on_Si": 0.57, "share_of_its_oxygens_on_Hf": 0.43}, "Rb": {"effective_coordination_number": 6.27, "oxygen_bond_angstrom": 2.89, "share_of_its_oxygens_on_Si": 0.85, "share_of_its_oxygens_on_Hf": 0.26}}, "Si_O_Si_bridges": 42, "oxygens_on_one_Si": 12, "O_O_bonds": 0}, "structure_from_the_learned_potentials": {"cell_angstrom": [10.5, 10.5, 29.0], "elements": "O O O O O O Si O O O O O Si Si O O Si O O Si O O Si Si O O O Si O Si Si O O O O O Si O O O Si O O Si Si Si O Si Si Si Si Si O O Si Si O O O O O Si O O Si O O O O O O O Hf O Hf Hf O Hf Hf Hf O Hf O O O O O O O Hf Hf O Hf Hf O O O O Hf O O O Hf O O O O Hf O O O O O Hf O O O Hf Hf Hf O Hf O O O Hf Hf O O O O O O O O O O Hf Hf O O O Hf O Mg Rb O O O O Mg O Rb Rb Rb Rb Rb", "tags": "1101110100001111010000111111010101100110101000101111100111111001100000012111212122221221212121112122112121121112211121111222212211221222212111221111111111111", "positions_angstrom": [[9.371, 2.075, 11.931], [1.564, 10.021, 12.972], [5.738, 10.232, 6.245], [5.33, 5.036, 13.283], [2.742, 4.495, 12.606], [4.742, 1.133, 10.35], [6.43, 6.566, 7.474], [0.085, 4.069, 13.223], [1.25, 0.537, 7.358], [0.655, 1.933, 5.238], [3.642, 8.702, 6.684], [6.142, 5.999, 8.995], [5.105, 1.823, 11.766], [5.135, 6.891, 10.04], [10.074, 1.281, 8.994], [2.172, 7.835, 11.707], [0.728, 7.141, 7.875], [2.252, 1.81, 9.402], [9.621, 7.134, 5.328], [8.644, 1.46, 8.213], [10.139, 5.967, 7.632], [3.02, 0.403, 5.565], [4.28, 4.707, 12.093], [8.098, 6.339, 15.367], [7.8, 5.241, 14.181], [9.952, 8.169, 11.308], [9.698, 6.659, 15.238], [0.773, 6.454, 15.55], [0.461, 9.756, 5.133], [6.746, 4.209, 13.564], [0.999, 1.764, 8.395], [4.288, 5.829, 10.95], [2.16, 6.698, 7.222], [1.041, 7.248, 9.415], [6.732, 1.448, 11.802], [4.944, 6.432, 6.759], [1.363, 0.512, 5.742], [7.937, 2.29, 9.57], [6.01, 7.882, 10.828], [7.773, 0.113, 7.987], [3.434, 0.618, 9.62], [8.379, 9.39, 5.816], [4.353, 1.493, 13.089], [7.14, 9.61, 6.873], [4.124, 10.233, 6.623], [3.674, 7.267, 7.394], [7.447, 3.817, 12.068], [10.28, 2.947, 6.223], [0.777, 7.4, 11.027], [1.244, 5.134, 12.863], [2.768, 9.288, 12.123], [7.915, 2.434, 11.272], [1.228, 5.217, 16.479], [0.056, 8.493, 7.279], [9.87, 8.713, 5.826], [1.432, 0.353, 14.373], [2.805, 10.003, 10.584], [0.708, 5.791, 11.475], [4.803, 3.38, 11.351], [7.253, 7.647, 15.016], [0.932, 1.808, 13.807], [9.252, 5.818, 6.276], [8.962, 2.128, 6.761], [8.932, 2.302, 14.523], [10.05, 2.545, 13.407], [9.746, 4.379, 5.632], [3.961, 7.389, 8.989], [6.796, 8.162, 7.537], [7.65, 5.815, 6.681], [4.055, 0.388, 8.116], [0.745, 3.134, 7.538], [4.052, 9.175, 13.035], [5.17, 6.67, 22.337], [7.013, 4.386, 19.335], [4.927, 10.435, 17.822], [8.475, 5.531, 18.678], [5.169, 2.786, 23.81], [6.552, 8.75, 19.825], [3.419, 4.082, 23.44], [1.419, 9.541, 17.032], [1.67, 2.787, 23.813], [6.92, 9.333, 23.438], [10.42, 0.304, 22.052], [6.919, 2.833, 21.856], [0.365, 10.263, 15.403], [5.172, 8.039, 23.808], [5.169, 10.479, 23.862], [4.707, 9.661, 19.746], [3.417, 2.832, 21.855], [1.454, 5.581, 18.489], [3.419, 9.333, 23.438], [10.046, 9.218, 17.788], [6.917, 4.082, 23.44], [0.135, 2.566, 19.641], [8.602, 9.421, 19.814], [9.994, 4.282, 18.942], [3.419, 0.305, 22.048], [8.288, 0.031, 16.285], [8.667, 6.669, 22.338], [10.423, 8.083, 21.852], [1.593, 9.116, 19.182], [8.783, 1.72, 20.136], [10.42, 9.33, 23.439], [1.728, 1.387, 20.262], [3.42, 5.555, 22.051], [10.27, 6.712, 18.279], [5.182, 1.971, 20.283], [1.669, 6.669, 22.336], [3.873, 1.633, 17.944], [2.749, 0.358, 15.317], [5.758, 0.238, 15.834], [8.67, 8.038, 23.809], [8.669, 10.479, 23.867], [6.975, 2.477, 19.587], [2.018, 3.766, 19.203], [5.218, 7.18, 20.207], [10.42, 2.83, 21.858], [8.827, 0.275, 18.234], [10.288, 8.205, 19.625], [3.318, 2.361, 19.689], [0.027, 1.354, 18.126], [5.17, 1.419, 22.338], [3.42, 8.082, 21.854], [1.669, 5.228, 23.863], [5.169, 5.229, 23.865], [7.432, 1.759, 15.753], [1.669, 1.419, 22.34], [8.671, 2.788, 23.813], [7.792, 5.75, 16.827], [6.751, 0.433, 18.818], [8.666, 5.228, 23.866], [6.918, 5.555, 22.05], [1.589, 6.794, 20.234], [6.923, 8.083, 21.853], [1.669, 8.037, 23.807], [6.922, 0.307, 22.05], [1.67, 10.478, 23.866], [3.362, 8.003, 19.528], [10.418, 4.083, 23.442], [3.175, 6.49, 18.221], [6.309, 8.579, 17.853], [8.546, 6.856, 20.18], [8.671, 1.42, 22.341], [10.417, 5.555, 22.052], [7.031, 9.094, 16.17], [7.781, 9.66, 10.618], [3.453, 9.151, 17.494], [1.455, 7.816, 16.088], [6.327, 3.032, 14.563], [1.448, 6.176, 14.067], [4.416, 0.06, 14.331], [7.726, 2.375, 17.561], [9.244, 9.11, 13.698], [3.258, 3.158, 15.462], [2.401, 4.632, 9.389], [8.24, 6.136, 10.994], [4.242, 7.078, 15.588]]}, "structure_after_r2SCAN": {"cell_angstrom": [10.5, 10.5, 29.0], "elements": "O O O O O O Si O O O O O Si Si O O Si O O Si O O Si Si O O O Si O Si Si O O O O O Si O O O Si O O Si Si Si O Si Si Si Si Si O O Si Si O O O O O Si O O Si O O O O O O O Hf O Hf Hf O Hf Hf Hf O Hf O O O O O O O Hf Hf O Hf Hf O O O O Hf O O O Hf O O O O Hf O O O O O Hf O O O Hf Hf Hf O Hf O O O Hf Hf O O O O O O O O O O Hf Hf O O O Hf O Mg Rb O O O O Mg O Rb Rb Rb Rb Rb", "tags": "1101110100001111010000111111010101100110101000101111100111111001100000012111212122221221212121112122112121121112211121111222212211221222212111221111111111111", "positions_angstrom": [[9.48, 2.156, 11.761], [1.682, 9.964, 12.94], [5.738, 10.232, 6.245], [5.438, 5.071, 13.223], [2.846, 4.46, 12.512], [4.775, 1.194, 10.293], [6.43, 6.566, 7.474], [0.194, 4.103, 13.148], [1.25, 0.537, 7.358], [0.655, 1.933, 5.238], [3.642, 8.702, 6.684], [6.142, 5.999, 8.995], [5.204, 1.897, 11.68], [5.176, 6.952, 10.017], [10.077, 1.247, 8.978], [2.323, 7.828, 11.627], [0.728, 7.141, 7.875], [2.262, 1.834, 9.381], [9.621, 7.134, 5.328], [8.644, 1.46, 8.213], [10.139, 5.967, 7.632], [3.02, 0.403, 5.565], [4.385, 4.733, 12.047], [8.252, 6.443, 15.163], [7.941, 5.314, 14.005], [10.091, 8.191, 11.354], [9.846, 6.759, 15.007], [0.91, 6.548, 15.388], [0.461, 9.756, 5.133], [6.866, 4.258, 13.479], [0.999, 1.764, 8.395], [4.37, 5.911, 10.967], [2.16, 6.698, 7.222], [1.067, 7.299, 9.391], [6.825, 1.49, 11.698], [4.944, 6.432, 6.759], [1.363, 0.512, 5.742], [7.962, 2.357, 9.484], [6.058, 8.029, 10.677], [7.773, 0.113, 7.987], [3.457, 0.655, 9.61], [8.379, 9.39, 5.816], [4.464, 1.603, 13.013], [7.14, 9.61, 6.873], [4.124, 10.233, 6.623], [3.674, 7.267, 7.394], [7.523, 3.868, 11.964], [10.28, 2.947, 6.223], [0.895, 7.41, 11.017], [1.369, 5.141, 12.78], [2.881, 9.292, 12.057], [7.992, 2.501, 11.184], [1.31, 5.281, 16.294], [0.056, 8.493, 7.279], [9.87, 8.713, 5.826], [1.581, 0.423, 14.26], [2.834, 10.024, 10.533], [0.834, 5.789, 11.386], [4.929, 3.454, 11.234], [7.417, 7.748, 14.763], [1.071, 1.816, 13.555], [9.252, 5.818, 6.276], [8.962, 2.128, 6.761], [9.054, 2.27, 14.336], [10.176, 2.568, 13.254], [9.746, 4.379, 5.632], [3.961, 7.389, 8.989], [6.796, 8.162, 7.537], [7.65, 5.815, 6.681], [4.055, 0.388, 8.116], [0.745, 3.134, 7.538], [4.225, 9.26, 12.878], [5.262, 6.706, 22.133], [7.09, 4.421, 19.079], [5.044, 10.485, 17.693], [8.567, 5.577, 18.474], [5.262, 2.822, 23.606], [6.684, 8.743, 19.639], [3.512, 4.118, 23.236], [1.56, 9.622, 16.923], [1.762, 2.823, 23.609], [7.013, 9.37, 23.234], [10.512, 0.34, 21.848], [7.012, 2.869, 21.652], [0.511, 10.429, 15.329], [5.264, 8.075, 23.604], [5.262, 10.515, 23.658], [4.848, 9.677, 19.575], [3.51, 2.868, 21.651], [1.524, 5.628, 18.313], [3.512, 9.369, 23.234], [10.183, 9.28, 17.627], [7.01, 4.119, 23.236], [0.238, 2.629, 19.45], [8.711, 9.469, 19.631], [10.096, 4.357, 18.771], [3.512, 0.341, 21.844], [8.424, 0.05, 16.11], [8.76, 6.705, 22.134], [10.516, 8.119, 21.648], [1.713, 9.168, 19.027], [8.893, 1.762, 19.93], [10.512, 9.366, 23.235], [1.828, 1.447, 20.059], [3.513, 5.591, 21.847], [10.351, 6.774, 18.065], [5.281, 1.996, 20.067], [1.762, 6.705, 22.132], [3.945, 1.655, 17.767], [2.909, 0.46, 15.168], [5.891, 0.295, 15.686], [8.762, 8.074, 23.605], [8.762, 10.516, 23.663], [7.078, 2.526, 19.412], [2.11, 3.798, 18.954], [5.324, 7.19, 19.999], [10.513, 2.866, 21.654], [8.959, 0.326, 18.073], [10.39, 8.242, 19.437], [3.411, 2.425, 19.509], [0.152, 1.413, 17.938], [5.263, 1.456, 22.133], [3.513, 8.118, 21.649], [1.762, 5.264, 23.659], [5.262, 5.265, 23.661], [7.558, 1.765, 15.613], [1.762, 1.455, 22.136], [8.763, 2.824, 23.609], [7.913, 5.863, 16.61], [6.87, 0.497, 18.602], [8.758, 5.264, 23.662], [7.011, 5.591, 21.846], [1.668, 6.832, 20.028], [7.016, 8.119, 21.648], [1.762, 8.073, 23.603], [7.014, 0.343, 21.846], [1.763, 10.514, 23.661], [3.482, 8.019, 19.356], [10.511, 4.119, 23.238], [3.269, 6.507, 18.05], [6.422, 8.6, 17.66], [8.606, 6.907, 19.961], [8.764, 1.456, 22.137], [10.51, 5.591, 21.848], [7.139, 9.137, 16.0], [7.963, 9.692, 10.643], [3.584, 9.186, 17.335], [1.582, 7.911, 15.912], [6.462, 3.081, 14.461], [1.614, 6.228, 13.923], [4.558, 0.126, 14.208], [7.879, 2.423, 17.376], [9.403, 9.31, 13.661], [3.316, 3.224, 15.45], [2.544, 4.634, 9.356], [8.238, 6.317, 11.234], [4.444, 7.07, 15.604]]}, "run_times": ["melt and quench of 2 cells with the learned potential PET-MAD, 64 runs (157 atoms): 2,213 to 6,063 s each on 4 vCPUs (AMD EPYC, Intel Xeon).", "r²SCAN relaxation, 122 runs (157 atoms): 121 to 1,077 s each on 16 vCPUs (AMD EPYC, Intel Xeon).", "HSE06 single point, 4 runs (157 atoms): 434 to 821 s each on 16 vCPUs (AMD EPYC, Intel Xeon)."]}